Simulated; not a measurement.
{"formula": "SrSnBi", "space_group": "Cm", "property": "Mössbauer parameters", "of": {"nucleus": "119Sn"}, "method": {"name": "r²SCAN+rVV10", "program": "dft", "known_error": "In our tests its isomer shifts missed 27 measured ones by 0.12 mm/s on average, and its splittings were typically a quarter off, and too large for tin(II)."}, "notes": ["The parameters are for atoms at rest. Velocities are for the γ ray of 23.87 keV. The splitting has the sign of eQVzz, for the excited level's tabulated quadrupole moment Q of −132 mb (Stone, IAEA, INDC(NDS)-0833, 2021). A site's number counts its element's sites in the structure's order.", "The isomer shift is against CaSnO₃ or SnO₂, from the density at the nucleus by a straight line that is fitted to the measured shifts of 27 sites. How well it ranks similar crystals hasn't been tested.", "Spin–orbit coupling is left out, which can move the gradients at and beside Sn and Bi. In our tests it moved some heavy elements' by next to nothing, and Bi's in Bi₂Se₃ by over half."], "values": {"sites": {"Sn1": {"isomer_shift_mm_per_s": 2.25, "quadrupole_splitting_mm_per_s": 0.96, "Vzz_1e21_V_per_m2": -11.5, "asymmetry": 0.22, "Vzz_axis": "at 56° to its shortest bond (to Sn)"}, "Sn2": {"isomer_shift_mm_per_s": 2.34, "quadrupole_splitting_mm_per_s": -1.29, "Vzz_1e21_V_per_m2": 15.3, "asymmetry": 0.33, "Vzz_axis": "at 84° to its shortest bond (to Sn)"}}, "mean_isomer_shift_mm_per_s": 2.3}, "structure": {"cell": {"a": 12.117, "b": 4.622, "c": 7.397, "beta": 104.38}, "sites": [["Sr", "2a", 0, 0, 0], ["Sr", "2a", 0.2713, 0, 0.5319], ["Sn", "2a", 0.2994, 0, 0.0104], ["Sn", "2a", 0.7222, 0, 0.1853], ["Bi", "2a", 0.6147, 0, 0.7339], ["Bi", "2a", 0.9739, 0, 0.47]], "relaxed_in": "r²SCAN+rVV10", "starting_structure": "a calculated one from the Alexandria database"}, "ground_state": {"method": "r²SCAN+rVV10", "program": "dft", "energy_above_hull_meV_per_atom": 65, "magnetic_order": "none"}, "notes_on_the_results": {"notes": ["By Löwdin's projections, Sn1's valence shell holds 1.43 s and 2.76 p electrons, of which the p orbital along the axis of Vzz holds 1.02 electrons, and the two across it 0.87 each on average; Sn2's valence shell holds 1.44 s and 2.63 p electrons, of which the p orbital along the axis of Vzz holds 0.77 electrons, and the two across it 0.93 each on average. These counts move charge from anions to cations, so they compare only between sites with like neighbours, and to about 0.03 electron. In our tests an imbalance of under 0.2 electron followed the gradient poorly. In a few test crystals an s electron was worth about +3.6 mm/s of shift, and a p electron −0.4.", "The remaining notes are on the crystal's structure and ground state.", "The crystal's relaxation began in space group P1 with 6 atoms in the primitive cell, and ended within 0.03 Å of the higher symmetry of space group Cm."]}, "run_times": {"this_property": ["r²SCAN+rVV10 single point with electric field gradients, 2 runs (6 atoms): 35 s (1,008 k-points) and 86 s (2,200 k-points) on 16 vCPUs (AMD EPYC).", "r²SCAN+rVV10 single point (6 atoms, 504 k-points): 31 s on 16 vCPUs (AMD EPYC).", "Together these used 41 vCPU-minutes."]}}